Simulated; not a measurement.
{"conductor": "HfN (rock salt)", "space_group": "Fm-3m (225)", "shape": "a free-standing (100) film", "atoms_in_the_bare_cut's_repeat": "Hf10N10", "nominal_thickness_nm_at_r²SCAN's_lattice": 2.25, "series": ["The (100) films of HfN (rock salt)"], "about": "The ballistic conductance counts the channels that are open along the current, with the atoms at rest. It's the most that this perfect periodic structure could pass, with ideal contacts, and isn't a resistivity: a real line conducts far less once it's longer than a mean free path, and roughness can scatter its surface's states most.", "method": "Plane-wave PAW DFT in VASP, in r²SCAN, PBEsol, RPBE and PBEsol+SOC, at 450 eV, with the datasets N and Hf_pv, about 15 Å of vacuum and no dipole correction. The structure is r²SCAN's, and in PBEsol and RPBE it's scaled evenly to that method's own bulk volume, without being relaxed again. PBEsol+SOC adds spin–orbit coupling to PBEsol's converged potential, without further self-consistency. The self-consistent run, which gives the work function, has a Gaussian smearing of 0.06 eV, and k-points that span 60 Å or more. In its fixed potential we took the bands and their slopes at 120 k-points in r²SCAN. Our own script then continued each level linearly across its cell of that mesh, found the chemical potential at 300 K, and averaged the number of open channels over the electrons' energies. The bulk's values are calculated likewise, along the same direction. The nominal thickness is that of a layer that holds the conductor's atoms at the bulk's mean volume for an atom. The excess energy is at 0 K, over as much of the bulk crystal as its atoms make. 1 fΩ m² is 10⁻¹⁵ Ω m², and one quantum is 77.5 µS.", "structure_found_by": "It's a flat cut through the crystal. It keeps r²SCAN's bulk lattice along its plane, in the shortest repeat. PBEsol relaxed all its atoms, both as cut and from a shaken start with no symmetry. The shaken one ended no lower, to within 7 meV, so r²SCAN then relaxed the other. Longer repeats and other packings weren't searched, so it needn't be the lowest form, and a real film might reconstruct or break up. r²SCAN's relaxation has 0.1 eV of smearing, and k-points that span 40 Å or more. With those it also tried a start with parallel moments and one with mixed signs. No moment of 0.1 μB stayed that lowers the cell by 3 meV, so the final runs start with no spin.", "tests": "Our sums gave free electrons' exact conductance within 1% in one, two and three dimensions, but they can miscount at a node or a small gap, usually upwards, unless the mesh there is very fine. Several metals' bulk conductances are within about 1% of those that a second code, our DFT code, gave by another method, and CoSi's and CuAl2's within 3%. A finer mesh moved most tested bulks' by at most about 1%. In seven films, of Cu, Ru, Mo, NiAl, MoP, CoSi and NbAs, a cutoff of 600 eV, 5 Å more vacuum, denser k-points or a finer mesh for the bands moved r²SCAN's conductance by at most 1.1%, its excess energy by 0.4% and its work function by 0.03 eV (0.7%). ", "lab_check": "The conductance hasn't been checked against measurements. The work functions missed our check, on 24 clean faces of ten elements, in films of 1.5 nm or more, against Derry, Kern and Worth's recommended values (as arXiv:1902.07811 quotes them). On average r²SCAN's were 0.28 eV (5.9%) off, PBEsol's 0.20 eV (4.2%) and RPBE's 0.41 eV (8.7%), mostly too low, where our mark was 5%. Their changes between faces were 38 to 43% off, against a mark of 35%, though about 89% had the right sign.", "results": {"r²SCAN": {"ballistic_conductance_along": {"[011]": {"in_quanta_of_2e2_over_h_per_nm_of_width": 29.8, "per_area_of_the_cross_section_per_fOhm_m2": 1.02, "the_bulk's_per_fOhm_m2": 1.15, "over_the_bulk's": 0.887, "quanta_with_the_chemical_potential_shifted_by_eV": {"-0.2": 28.6, "-0.1": 28.6, "+0.1": 30.8, "+0.2": 30.4}, "conductivity_over_the_bulk's_if_all_states_had_one_lifetime": 0.781}, "[001]": {"in_quanta_of_2e2_over_h_per_nm_of_width": 27.2, "per_area_of_the_cross_section_per_fOhm_m2": 0.936, "the_bulk's_per_fOhm_m2": 1.07, "over_the_bulk's": 0.874, "quanta_with_the_chemical_potential_shifted_by_eV": {"-0.2": 26.7, "-0.1": 26.5, "+0.1": 28.1, "+0.2": 27.8}, "conductivity_over_the_bulk's_if_all_states_had_one_lifetime": 0.781}}, "density_of_states_at_the_chemical_potential_per_eV_and_atom_of_the_conductor": 0.293, "the_bulk's_density_of_states": 0.293, "work_function_eV": 2.11, "excess_energy_eV_per_atom": 0.106, "excess_energy_per_nominal_surface_J_m2": 1.66}, "PBEsol": {"lengths_scaled_by": 0.9955, "ballistic_conductance_along": {"[011]": {"in_quanta_of_2e2_over_h_per_nm_of_width": 30.5, "per_area_of_the_cross_section_per_fOhm_m2": 1.05, "the_bulk's_per_fOhm_m2": 1.17, "over_the_bulk's": 0.901, "quanta_with_the_chemical_potential_shifted_by_eV": {"-0.2": 29.1, "-0.1": 29.4, "+0.1": 31.6, "+0.2": 30.9}, "conductivity_over_the_bulk's_if_all_states_had_one_lifetime": 0.795}, "[001]": {"in_quanta_of_2e2_over_h_per_nm_of_width": 27.7, "per_area_of_the_cross_section_per_fOhm_m2": 0.958, "the_bulk's_per_fOhm_m2": 1.08, "over_the_bulk's": 0.889, "quanta_with_the_chemical_potential_shifted_by_eV": {"-0.2": 27.0, "-0.1": 27.1, "+0.1": 28.7, "+0.2": 28.1}, "conductivity_over_the_bulk's_if_all_states_had_one_lifetime": 0.795}}, "density_of_states_at_the_chemical_potential_per_eV_and_atom_of_the_conductor": 0.297, "the_bulk's_density_of_states": 0.297, "work_function_eV": 2.34, "excess_energy_eV_per_atom": 0.108, "excess_energy_per_nominal_surface_J_m2": 1.72}, "RPBE": {"lengths_scaled_by": 1.0108, "ballistic_conductance_along": {"[011]": {"in_quanta_of_2e2_over_h_per_nm_of_width": 29.8, "per_area_of_the_cross_section_per_fOhm_m2": 1.01, "the_bulk's_per_fOhm_m2": 1.13, "over_the_bulk's": 0.895, "quanta_with_the_chemical_potential_shifted_by_eV": {"-0.2": 28.2, "-0.1": 28.6, "+0.1": 30.5, "+0.2": 30.2}, "conductivity_over_the_bulk's_if_all_states_had_one_lifetime": 0.789}, "[001]": {"in_quanta_of_2e2_over_h_per_nm_of_width": 27.2, "per_area_of_the_cross_section_per_fOhm_m2": 0.926, "the_bulk's_per_fOhm_m2": 1.04, "over_the_bulk's": 0.889, "quanta_with_the_chemical_potential_shifted_by_eV": {"-0.2": 26.3, "-0.1": 26.4, "+0.1": 27.9, "+0.2": 27.7}, "conductivity_over_the_bulk's_if_all_states_had_one_lifetime": 0.789}}, "density_of_states_at_the_chemical_potential_per_eV_and_atom_of_the_conductor": 0.312, "the_bulk's_density_of_states": 0.315, "work_function_eV": 2.11, "excess_energy_eV_per_atom": 0.082, "excess_energy_per_nominal_surface_J_m2": 1.27}, "PBEsol+SOC": {"lengths_scaled_by": 0.9955, "ballistic_conductance_along": {"[011]": {"in_quanta_of_2e2_over_h_per_nm_of_width": 29.7, "per_area_of_the_cross_section_per_fOhm_m2": 1.03, "the_bulk's_per_fOhm_m2": 1.15, "over_the_bulk's": 0.895, "quanta_with_the_chemical_potential_shifted_by_eV": {"-0.2": 28.3, "-0.1": 28.8, "+0.1": 30.5, "+0.2": 30.3}, "conductivity_over_the_bulk's_if_all_states_had_one_lifetime": 0.79}, "[001]": {"in_quanta_of_2e2_over_h_per_nm_of_width": 27.1, "per_area_of_the_cross_section_per_fOhm_m2": 0.936, "the_bulk's_per_fOhm_m2": 1.05, "over_the_bulk's": 0.892, "quanta_with_the_chemical_potential_shifted_by_eV": {"-0.2": 26.2, "-0.1": 26.4, "+0.1": 27.7, "+0.2": 27.6}, "conductivity_over_the_bulk's_if_all_states_had_one_lifetime": 0.79}}, "density_of_states_at_the_chemical_potential_per_eV_and_atom_of_the_conductor": 0.305, "the_bulk's_density_of_states": 0.295}}, "agreement_on_the_conductance_per_area": {"[011]": {"range_across_methods_as_percent_of_their_mean": 4, "it_is": "below the bulk's in every method"}, "[001]": {"range_across_methods_as_percent_of_their_mean": 3, "it_is": "below the bulk's in every method"}}, "inside_the_film": {"about": "In r²SCAN. The shares of the conductance along [011] weigh each state by its projections on the atoms' spheres, which favour d orbitals.", "layers": 10, "spacings_of_the_top_layers_in_the_bulk_and_here_A": [[2.253, 2.238], [2.253, 2.255], [2.253, 2.252]], "percent_of_the_conductance_by_layer_from_the_top": [["HfN", 9.4], ["HfN", 11.2], ["HfN", 9.4], ["HfN", 10.2], ["HfN", 9.8], ["HfN", 9.8], ["HfN", 10.2], ["HfN", 9.4], ["HfN", 11.2], ["HfN", 9.4]]}, "structure_in_r²SCAN": {"repeat_A": [[3.1866, 0.0, 0.0], [0.0, 3.1866, 0.0]], "currents'_directions": {"[011]": [1.0, 0.0, 0.0], "[001]": [0.707, 0.707, 0.0]}, "atoms_A": [["N", 0.0, 0.0, 7.418], ["Hf", 1.593, 1.593, 7.61], ["N", 1.593, 1.593, 9.745], ["Hf", 0.0, 0.0, 9.759], ["N", 0.0, 0.0, 12.026], ["Hf", 1.593, 1.593, 11.988], ["N", 1.593, 1.593, 14.239], ["Hf", 0.0, 0.0, 14.28], ["N", 0.0, 0.0, 16.541], ["Hf", 1.593, 1.593, 16.506], ["N", 1.593, 1.593, 18.759], ["Hf", 0.0, 0.0, 18.794], ["N", 0.0, 0.0, 21.061], ["Hf", 1.593, 1.593, 21.02], ["N", 1.593, 1.593, 23.274], ["Hf", 0.0, 0.0, 23.312], ["N", 0.0, 0.0, 25.555], ["Hf", 1.593, 1.593, 25.541], ["N", 1.593, 1.593, 27.882], ["Hf", 0.0, 0.0, 27.69]]}, "run_times": ["r²SCAN relaxation of a bulk crystal, in VASP, 2 runs (2 atoms): 39 to 47 s each on 16 vCPUs (AMD EPYC, Intel Xeon).", "r²SCAN bands of a bulk crystal, in VASP (2 atoms): 215 s on 16 vCPUs (AMD EPYC).", "PBEsol relaxation of a bulk crystal, in VASP, 2 runs (2 atoms): 14 to 15 s each on 16 vCPUs (AMD EPYC, Intel Xeon).", "PBEsol bands of a bulk crystal, in VASP (2 atoms): 119 s on 16 vCPUs (AMD EPYC).", "RPBE relaxation of a bulk crystal, in VASP, 2 runs (2 atoms): 7 to 13 s each on 16 vCPUs (AMD EPYC).", "RPBE bands of a bulk crystal, in VASP (2 atoms): 96 s on 16 vCPUs (Intel Xeon).", "PBEsol bands with spin–orbit coupling of a bulk crystal, in VASP (2 atoms): 427 s on 16 vCPUs (Intel Xeon).", "PBEsol relaxation of a film, in VASP, 2 runs (20 atoms): 516 to 1,526 s each on 16 vCPUs (AMD EPYC, Intel Xeon).", "r²SCAN relaxation of a film, in VASP (20 atoms): 2,213 s on 16 vCPUs (Intel Xeon).", "r²SCAN single point of a film, in VASP, 2 runs (20 atoms): 858 to 3,663 s each on 16 vCPUs (Intel Xeon).", "r²SCAN bands of a film, in VASP (20 atoms): 4,871 s on 16 vCPUs (Intel Xeon).", "r²SCAN single point of a bulk crystal, in VASP (2 atoms): 93 s on 16 vCPUs (AMD EPYC).", "PBEsol bands of a film, in VASP (20 atoms): 1,143 s on 16 vCPUs (AMD EPYC).", "PBEsol single point of a bulk crystal, in VASP (2 atoms): 36 s on 16 vCPUs (AMD EPYC).", "RPBE bands of a film, in VASP (20 atoms): 900 s on 16 vCPUs (AMD EPYC).", "RPBE single point of a bulk crystal, in VASP (2 atoms): 34 s on 16 vCPUs (Intel Xeon).", "PBEsol bands with spin–orbit coupling of a film, in VASP (20 atoms): 3,020 s on 16 vCPUs (AMD EPYC)."]}